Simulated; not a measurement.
{"formula": "InAlP2", "space_group": "P-4m2", "property": "Raman spectrum", "method": {"name": "harmonic modes at Γ, from force constants, Born charges and Raman tensors by perturbation theory in r²SCAN, with Placzek's formula for a powder's areas at 532 nm and 300 K, off resonance", "program": "The DFT code, with our own scripts for the modes, their symmetries and their areas", "known_error": "In our tests on 40 insulators, half of 110 measured Raman lines were met within 1.4%, and nine in ten within 7%; the line of largest area was the one that is measured strongest in 8 of 10 crystals (whose spectra we took from memory), and no efficiency was set against a measured one."}, "notes": ["Strongest means of largest area. Widths aren't calculated, and a narrow line may stand taller.", "Only a few kinds of bond are examined in naming a mode's motion, so it may also stretch others.", "The remaining notes are on the crystal's structure and ground state.", "The gap in r²SCAN is typically 20 to 30% too narrow, by our tests."], "caution": "Some of these results are doubtful; see the notes after them.", "values": {"lines_allowed_by_symmetry": 6, "strongest_line_cm-1": 340, "strongest_line_percent_of_area": 43, "strongest_line_efficiency_1e-9_per_cm_per_sr": 920, "total_efficiency_1e-9_per_cm_per_sr": 2100, "lines": [{"frequency_cm-1": 107, "symmetry": "E", "area_percent_of_strongest": 64, "kinetic_energy_and_motion": "P 36%, Al 35%, In 29%"}, {"frequency_cm-1": 255, "symmetry": "B2", "area_percent_of_strongest": 7, "kinetic_energy_and_motion": "In 44%, P 36%, Al 21%; stretches In–P"}, {"frequency_cm-1": 317, "symmetry": "E", "area_percent_of_strongest": 58, "kinetic_energy_and_motion": "P 85%; stretches In–P"}, {"frequency_cm-1": 340, "symmetry": "A1", "area_percent_of_strongest": 100, "kinetic_energy_and_motion": "P 100%; stretches In–P"}, {"frequency_cm-1": 406, "symmetry": "B2", "area_percent_of_strongest": 3, "kinetic_energy_and_motion": "Al 66%, P 34%; stretches Al–P"}, {"frequency_cm-1": 413, "symmetry": "E", "area_percent_of_strongest": 2, "kinetic_energy_and_motion": "Al 51%, P 48%; stretches Al–P"}], "optical_modes_by_where_symmetry_allows_them": {"Raman": "A1", "Raman and infrared": "2B2 + 3E"}, "mean_electronic_permittivity": 8.34}, "structure": {"cell": {"a": 4.017, "c": 5.693}, "sites": [["In", "1a", 0, 0, 0], ["Al", "1c", 0.5, 0.5, 0.5], ["P", "2g", 0, 0.5, 0.2725]], "relaxed_in": "r²SCAN", "starting_structure": "a calculated one, made by putting other elements into a structure from the Materials Project or the Crystallography Open Database and relaxing it with the learned potential PET-OMat"}, "ground_state": {"method": "r²SCAN", "program": "dft", "energy_above_hull_meV_per_atom": 14, "magnetic_order": "none"}, "notes_on_the_results": {"notes": ["In the vibration at 340 cm⁻¹, with the largest move of an atom taken as 0.1 Å, the first-order changes of length include +0.05 Å for Al–P (2.39 Å long) and −0.06 Å for In–P (2.54 Å long).", "With a least direct gap of only 2.12 eV in r²SCAN, the Raman strengths are rough, and in our test a gap of 1.2 eV gave ZnO the wrong strongest line. They grow fast as a gap narrows, so any error in the gap shows in them, and a laser of 2.33 eV that is near the real gap, or above it, gives other strengths, by resonance.", "Polar modes are given at their transverse frequencies, with only the Raman area that is scattered within about 15 cm⁻¹ of those. Their longitudinal and oblique waves scatter at other frequencies, up to 450 cm⁻¹, and are left out of the lines, the total and the shares.", "A separate calculation of its harmonic spectrum, by frozen waves, found no imaginary mode at its own wavevectors.", "The remaining notes are on the crystal's structure and ground state.", "Another structure of this formula, one from Alexandria in space group I-42d, lies 14 meV per atom below the crystal."]}, "run_times": {"this_property": ["r²SCAN DFPT Γ-point phonons, permittivity and Born charges with their ground state (4 atoms, 150 k-points, 700-point k-mesh for the density and further k-points of its own for the field's response): 51 s on 4 vCPUs (Intel Xeon).", "r²SCAN DFPT Raman tensors and χ⁽²⁾ with their ground state (4 atoms, 144 k-points, 1,296-point k-mesh for the density and further k-points of its own for the field's response): 36 s on 16 vCPUs (AMD EPYC).", "Together these used 13 vCPU-minutes."]}}